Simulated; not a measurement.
{"material": "amorphous SiO₂/largely crystalline HfO₂ with an oxide layer of 75% Ce and 25% Dy", "family": "dipole layers between amorphous silica and largely crystalline hafnia", "design": {"dopant": "Ce", "codopant": "Dy", "share": 25}, "added_cations_1e14_per_cm2": {"Ce": 5.44, "Dy": 1.81}, "method": "Learned potentials made this structure. NEP89 quenched the two films, and PET-MAD relaxed them, and then, with every mass set to 25 u, melted the middle of the stack at 5000 K, held it at 3200 K for 4.5 ps, cooled it to 1400 K in 9 ps and then to 100 K, and relaxed it. r²SCAN in our DFT code at 500 eV (PAW, Γ point, dipole correction) then relaxed it for up to 12 steps, towards 0.12 eV/Å. Atoms tagged 0 stayed where the potentials put them, and those tagged 2 moved as one body. The undoped stacks' and crystalline oxides' values were calculated beforehand in our DFT code, with the same PAW files. A threshold shift is the vacuum step of a blank, which is the same stack with a layer of HfO₂, less this stack's. The learned potential is poor for open 4f shells, so it melted Y in place of Dy, and only the DFT relaxation tells the two apart. There Dy is trivalent, with its 4f electrons held in the core, so their levels are left out of the gap.", "check_against_measurements": "This method missed its check: for six elements, differences between mean shifts were 0.32 V off, where 0.25 was allowed and predicting no change gives 0.44. That supports a large change's direction, and not its size. The other quantities are unchecked. No measured shift was compared for Ce. Measured with Dy alone, in other stacks: about −0.25 V from a 1 nm cap, of which an unknown share reached the interface (Van Elshocht et al., Journal of Vacuum Science and Technology B 27, 209, 2009).", "limits": "There is no silicon channel, gate metal or fixed charge, and the layer was put at the interface by hand. The potentials have no explicit long-range electrostatics. PET-MAD's energies favour large dipoles more than r²SCAN's do, so it probably exaggerates differences between layers. The slab's free faces can set its gap. The melt's height is fixed by an assumed volume for each oxide, which the added thickness mostly repeats.", "note": "This is one small glass. Its step scatters from glass to glass by 0.6 to 1.2 V, depending on the layer, so only the mean of many is a prediction. A state's shares are as our DFT code divides it among the atoms, and another division would give other shares.", "caution": "Some of these results are doubtful; see the notes after them.", "zero_of_the_shifts": "The blank only adds HfO₂ to HfO₂, which should shift nothing, yet its vacuum step lies 0.26 ± 0.05 V from that of the stack with no layer, for an unknown cause. So the zero of these shifts is unsure by about that much, and those from the blank were mostly more negative than the measured ones.", "threshold_shift_of_all_cells_V": {"mean": -0.391, "standard_error": 0.057, "cells": 126, "mean_from_the_stack_with_no_layer": -0.13}, "r2SCAN": {"vacuum_step_hafnia_less_silica_eV": -0.241, "slab_gap_eV": 1.321, "highest_filled_state_shares": {"Si": 0.0, "O": 0.62, "Hf": 0.0, "Ce": 0.38, "Dy": 0.0}, "lowest_empty_state_shares": {"Si": 0.0, "O": 0.04, "Hf": 0.0, "Ce": 0.96, "Dy": 0.0}, "threshold_shift_V": -1.672, "largest_force_left_eV_per_angstrom": 0.101, "dopants": {"Ce": {"effective_coordination_number": 4.28, "oxygen_bond_angstrom": 2.157, "share_of_its_oxygens_on_Si": 0.32, "share_of_its_oxygens_on_Hf": 0.45}, "Dy": {"effective_coordination_number": 6.02, "oxygen_bond_angstrom": 2.284, "share_of_its_oxygens_on_Si": 0.15, "share_of_its_oxygens_on_Hf": 0.77}}, "Si_O_Si_bridges": 43, "oxygens_on_one_Si": 10, "O_O_bonds": 0}, "structure_from_the_learned_potentials": {"cell_angstrom": [10.5, 10.5, 30.0], "elements": "Si Si O O O O Si Si O Si Si Si O O Si O O O O O Si Si Si O Si Si O O Si Si O Si O O O O O Si Si O O O O O O O O O O O Si O Si O O O Si O O O Si O O O O O O O O Si Si O O O O O O O O Hf Hf O Hf Hf O O Hf O O Hf Hf O O O Hf O O O O O O O Hf O O Hf Hf Hf Hf O O Hf Hf O O O Hf Hf O O O O O O Hf O O Hf Hf O O O O Hf O O Hf O O O Hf O Hf O O Ce O O O O Ce O Dy Ce O Ce O O O Ce O O Dy Ce O O O", "tags": "01010001011101111101010101100000111011110001101110110101101000011001101012222211222222211221121212121111111222211221222111212212121221111122111111111111111111111111111", "positions_angstrom": [[0.085, 1.847, 6.535], [1.229, 8.376, 9.597], [5.733, 1.923, 9.197], [1.743, 5.016, 10.275], [9.48, 2.924, 5.903], [9.494, 8.159, 6.474], [8.336, 3.964, 6.53], [1.105, 1.382, 14.123], [6.788, 7.422, 6.245], [3.082, 4.426, 11.057], [6.906, 1.806, 10.335], [3.719, 0.471, 13.154], [6.843, 3.628, 5.956], [3.38, 7.682, 12.348], [3.555, 8.806, 11.215], [4.252, 5.485, 11.378], [5.898, 7.36, 12.554], [1.911, 1.76, 15.46], [8.656, 5.58, 6.426], [7.597, 5.44, 12.713], [0.212, 9.227, 6.826], [0.195, 4.777, 10.648], [4.4, 2.756, 8.802], [9.739, 5.878, 17.015], [8.275, 7.118, 6.906], [8.954, 7.115, 9.919], [2.019, 9.201, 10.74], [4.267, 8.167, 5.463], [3.259, 9.254, 6.214], [3.869, 7.798, 8.582], [1.657, 8.867, 6.102], [5.261, 3.991, 6.217], [0.388, 2.639, 13.363], [8.318, 7.811, 13.792], [0.038, 0.26, 14.592], [4.216, 2.88, 5.592], [4.136, 10.154, 11.82], [5.256, 9.813, 15.259], [7.477, 7.025, 12.653], [3.64, 3.256, 10.118], [1.594, 2.156, 5.986], [10.28, 0.24, 6.339], [2.362, 7.375, 9.01], [4.51, 8.231, 10.01], [4.893, 1.599, 13.214], [8.092, 7.309, 8.527], [6.663, 0.641, 11.468], [3.811, 10.068, 14.502], [8.325, 1.562, 9.558], [3.715, 9.208, 7.784], [1.15, 4.093, 13.308], [10.396, 7.835, 10.358], [5.203, 6.975, 6.142], [2.516, 3.864, 12.464], [8.313, 3.641, 8.111], [0.865, 7.604, 13.639], [6.402, 0.912, 13.059], [0.012, 2.103, 8.136], [9.562, 5.618, 9.866], [4.516, 6.73, 7.582], [3.172, 1.799, 6.262], [5.078, 5.465, 5.517], [3.427, 1.845, 7.874], [0.112, 4.917, 12.286], [10.086, 3.304, 10.338], [3.462, 0.288, 5.706], [4.916, 3.97, 7.829], [7.587, 1.754, 13.75], [7.034, 3.18, 11.163], [9.313, 2.744, 9.004], [4.507, 6.539, 12.621], [0.502, 9.185, 8.444], [10.438, 4.366, 19.848], [4.277, 4.254, 22.724], [1.801, 2.499, 24.482], [4.61, 6.004, 24.536], [9.859, 2.497, 24.536], [1.801, 6.002, 24.482], [5.248, 6.627, 17.738], [9.576, 6.056, 19.073], [3.167, 9.501, 23.009], [7.05, 9.503, 24.48], [5.755, 7.75, 24.11], [0.503, 4.246, 24.111], [4.277, 0.752, 22.725], [1.749, 7.752, 22.523], [0.502, 7.748, 24.11], [3.282, 2.637, 20.965], [3.011, 5.772, 16.527], [0.505, 0.747, 24.112], [8.418, 9.5, 23.008], [7.578, 1.201, 18.532], [5.815, 9.057, 19.318], [9.529, 0.749, 22.724], [5.429, 2.152, 17.735], [7.0, 7.748, 22.523], [10.456, 8.397, 16.224], [1.801, 9.499, 24.482], [2.887, 9.952, 18.372], [7.051, 6.003, 24.483], [1.204, 2.0, 19.699], [2.885, 9.618, 20.896], [7.01, 4.344, 20.342], [5.759, 6.063, 20.449], [7.945, 2.46, 20.805], [4.242, 5.602, 19.156], [1.775, 3.89, 20.42], [3.166, 6.004, 23.009], [5.752, 0.75, 24.111], [4.609, 9.5, 24.536], [7.047, 2.499, 24.48], [4.458, 8.68, 17.772], [5.01, 5.698, 15.922], [9.86, 5.998, 24.534], [1.75, 4.251, 22.526], [3.411, 1.964, 17.944], [8.416, 2.497, 23.01], [8.417, 5.998, 23.008], [4.607, 2.504, 24.537], [8.016, 9.47, 20.853], [10.233, 0.453, 17.649], [4.328, 5.868, 14.052], [9.527, 4.246, 22.725], [0.42, 7.436, 19.547], [3.167, 2.503, 23.008], [6.999, 0.75, 22.524], [8.94, 3.976, 14.677], [5.752, 4.252, 24.112], [2.085, 7.818, 20.434], [6.997, 4.252, 22.526], [8.308, 6.009, 20.822], [1.75, 0.753, 22.524], [9.528, 7.749, 22.722], [7.02, 7.76, 20.267], [7.065, 5.805, 15.876], [2.854, 5.896, 20.88], [6.902, 0.585, 20.265], [9.744, 2.881, 16.984], [4.278, 7.752, 22.722], [9.859, 9.498, 24.535], [3.023, 0.967, 19.791], [9.498, 10.427, 11.931], [8.345, 4.324, 16.528], [7.866, 9.732, 16.339], [2.157, 0.839, 12.992], [10.237, 9.015, 12.789], [8.143, 4.401, 18.678], [6.317, 10.104, 14.048], [5.496, 3.819, 19.116], [3.381, 7.469, 19.004], [8.265, 7.749, 16.248], [2.612, 4.457, 18.734], [9.614, 2.317, 19.068], [1.391, 6.843, 15.652], [7.053, 2.706, 16.499], [8.457, 3.536, 12.76], [5.214, 0.193, 16.654], [5.405, 8.303, 15.859], [4.702, 3.788, 16.463], [1.392, 10.161, 16.754], [2.7, 8.436, 16.381], [8.084, 7.526, 11.192], [2.503, 3.55, 16.667], [8.596, 1.136, 16.093], [8.096, 7.43, 18.603], [1.386, 4.659, 14.76], [5.109, 1.137, 19.65]]}, "structure_after_r2SCAN": {"cell_angstrom": [10.5, 10.5, 30.0], "elements": "Si Si O O O O Si Si O Si Si Si O O Si O O O O O Si Si Si O Si Si O O Si Si O Si O O O O O Si Si O O O O O O O O O O O Si O Si O O O Si O O O Si O O O O O O O O Si Si O O O O O O O O Hf Hf O Hf Hf O O Hf O O Hf Hf O O O Hf O O O O O O O Hf O O Hf Hf Hf Hf O O Hf Hf O O O Hf Hf O O O O O O Hf O O Hf Hf O O O O Hf O O Hf O O O Hf O Hf O O Ce O O O O Ce O Dy Ce O Ce O O O Ce O O Dy Ce O O O", "tags": "01010001011101111101010101100000111011110001101110110101101000011001101012222211222222211221121212121111111222211221222111212212121221111122111111111111111111111111111", "positions_angstrom": [[0.085, 1.847, 6.535], [1.223, 8.376, 9.599], [5.733, 1.923, 9.197], [1.693, 5.023, 10.257], [9.48, 2.924, 5.903], [9.494, 8.159, 6.474], [8.336, 3.964, 6.53], [0.969, 1.401, 14.134], [6.788, 7.422, 6.245], [3.026, 4.42, 11.04], [6.902, 1.831, 10.336], [3.602, 0.493, 13.157], [6.843, 3.628, 5.956], [3.307, 7.682, 12.313], [3.525, 8.824, 11.204], [4.191, 5.482, 11.354], [5.824, 7.382, 12.48], [1.75, 1.784, 15.485], [8.656, 5.58, 6.426], [7.591, 5.506, 12.664], [0.212, 9.227, 6.826], [0.15, 4.794, 10.658], [4.4, 2.756, 8.802], [9.555, 5.95, 17.018], [8.275, 7.118, 6.906], [8.932, 7.143, 9.937], [2.014, 9.24, 10.696], [4.267, 8.167, 5.463], [3.259, 9.254, 6.214], [3.869, 7.798, 8.582], [1.657, 8.867, 6.102], [5.261, 3.991, 6.217], [0.287, 2.671, 13.368], [8.168, 7.88, 13.805], [-0.132, 0.318, 14.615], [4.216, 2.88, 5.592], [4.072, 10.171, 11.844], [5.146, 9.875, 15.273], [7.404, 7.081, 12.624], [3.611, 3.264, 10.099], [1.594, 2.156, 5.986], [10.28, 0.24, 6.339], [2.362, 7.375, 9.01], [4.5, 8.251, 10.009], [4.757, 1.649, 13.208], [8.092, 7.309, 8.527], [6.606, 0.706, 11.496], [3.704, 10.106, 14.509], [8.318, 1.567, 9.557], [3.715, 9.208, 7.784], [1.089, 4.102, 13.294], [10.392, 7.825, 10.348], [5.203, 6.975, 6.142], [2.447, 3.85, 12.442], [8.313, 3.641, 8.111], [0.84, 7.643, 13.719], [6.277, 0.981, 13.074], [0.012, 2.103, 8.136], [9.484, 5.625, 9.918], [4.516, 6.73, 7.582], [3.172, 1.799, 6.262], [5.078, 5.465, 5.517], [3.427, 1.845, 7.874], [0.07, 4.951, 12.289], [10.078, 3.316, 10.329], [3.462, 0.288, 5.706], [4.916, 3.97, 7.829], [7.426, 1.852, 13.785], [7.041, 3.228, 11.123], [9.313, 2.744, 9.004], [4.443, 6.549, 12.58], [0.502, 9.185, 8.444], [10.245, 4.424, 19.834], [4.052, 4.319, 22.72], [1.575, 2.564, 24.478], [4.384, 6.068, 24.532], [9.634, 2.561, 24.532], [1.575, 6.066, 24.478], [5.058, 6.681, 17.731], [9.376, 6.108, 19.08], [2.941, 9.565, 23.005], [6.824, 9.567, 24.476], [5.529, 7.814, 24.106], [0.278, 4.311, 24.107], [4.052, 0.816, 22.721], [1.524, 7.816, 22.519], [0.277, 7.812, 24.106], [3.079, 2.711, 20.958], [2.868, 5.833, 16.486], [0.28, 0.812, 24.108], [8.192, 9.564, 23.004], [7.374, 1.274, 18.531], [5.602, 9.111, 19.32], [9.304, 0.813, 22.72], [5.258, 2.208, 17.754], [6.774, 7.812, 22.519], [10.221, 8.473, 16.194], [1.575, 9.564, 24.478], [2.709, 10.036, 18.36], [6.826, 6.067, 24.479], [1.018, 2.064, 19.679], [2.667, 9.675, 20.881], [6.81, 4.415, 20.345], [5.563, 6.134, 20.443], [7.745, 2.526, 20.801], [4.052, 5.67, 19.153], [1.586, 3.966, 20.408], [2.94, 6.068, 23.005], [5.527, 0.815, 24.107], [4.383, 9.565, 24.532], [6.822, 2.564, 24.476], [4.245, 8.725, 17.763], [4.845, 5.736, 15.918], [9.635, 6.062, 24.53], [1.524, 4.315, 22.522], [3.249, 2.031, 17.957], [8.191, 2.562, 23.006], [8.191, 6.063, 23.004], [4.381, 2.568, 24.533], [7.811, 9.532, 20.85], [10.021, 0.52, 17.662], [4.295, 5.872, 14.009], [9.302, 4.311, 22.721], [0.228, 7.487, 19.532], [2.941, 2.567, 23.004], [6.774, 0.814, 22.52], [8.819, 4.058, 14.693], [5.526, 4.316, 24.108], [1.882, 7.871, 20.436], [6.772, 4.316, 22.522], [8.114, 6.078, 20.814], [1.524, 0.817, 22.52], [9.302, 7.814, 22.718], [6.816, 7.831, 20.257], [6.901, 5.866, 15.904], [2.647, 5.951, 20.87], [6.707, 0.652, 20.272], [9.566, 2.948, 17.007], [4.053, 7.817, 22.718], [9.634, 9.562, 24.531], [2.835, 1.033, 19.796], [9.56, 10.582, 11.905], [8.173, 4.386, 16.533], [7.639, 9.799, 16.327], [2.031, 0.84, 13.021], [10.05, 9.092, 12.817], [7.944, 4.468, 18.674], [6.2, 10.164, 14.052], [5.308, 3.882, 19.125], [3.176, 7.53, 19.0], [8.096, 7.814, 16.269], [2.432, 4.516, 18.716], [9.428, 2.38, 19.093], [1.191, 6.877, 15.61], [6.9, 2.768, 16.496], [8.394, 3.571, 12.771], [5.07, 0.279, 16.647], [5.256, 8.364, 15.87], [4.542, 3.829, 16.458], [1.199, 10.197, 16.761], [2.505, 8.511, 16.391], [8.074, 7.624, 11.198], [2.358, 3.604, 16.666], [8.429, 1.193, 16.132], [7.9, 7.489, 18.593], [1.313, 4.669, 14.745], [4.919, 1.2, 19.672]]}, "notes_on_the_results": {"known_limit": "Where our DFT code holds a lanthanide's 4f shell in the core, it uses pslibrary's PAW files with an added f projector. That projector was set by agreement with VASP, so a repeat in VASP isn't wholly independent. "}, "run_times": ["melt and quench of 2 cells with the learned potential PET-MAD, 64 runs (167 atoms): 2,269 to 6,037 s each on 4 vCPUs (AMD EPYC, Intel Xeon).", "r²SCAN relaxation in our DFT code, 127 runs (167 atoms): 453 to 4,989 s each on 16 vCPUs (AMD EPYC, Intel Xeon).", "HSE06 single point in our DFT code, 4 runs (167 atoms): 740 to 1,771 s each on 16 vCPUs (Intel Xeon).", "r²SCAN relaxation in our DFT code, with no result as it passed its time limit: 21,604 s on 16 vCPUs (Intel Xeon)."]}